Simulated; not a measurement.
{"formula": "Sr2ScSnO6", "space_group": "Fm-3m", "property": "Bader charges", "method": {"name": "r²SCAN, with Bader's analysis of the density", "program": "our DFT code", "known_error": "In our tests on over 100 crystals, our DFT code's and VASP's mean charges of an element differed by 0.01 e in the median, and by about 0.3 e at most, in perchlorates, where our DFT code's match a calculation with all the electrons."}, "notes": ["A Bader charge is not an oxidation state: in a salt it's usually smaller, and in an alloy it also counts how the atoms share the space.", "Our own script averages the atoms' charges, and gives any maximum of the density on a bond between two like atoms of a non-metal or metalloid to those atoms.", "Electrons between the atoms, as in an electride, count as an atom's unless the density has a maximum there.", "The values leave out spin–orbit coupling.", "The remaining notes are on the crystal's structure and ground state.", "r²SCAN can give a metal moments that are too large, or that the real one lacks, and can choose the wrong order."], "caution": "The crystal's structure or ground state is in some doubt; see the notes after the results.", "structure": {"cell": {"a": 8.17}, "sites": [["Sr", "8c", 0.25, 0.25, 0.25], ["Sc", "4a", 0, 0, 0], ["Sn", "4b", 0.5, 0.5, 0.5], ["O", "24e", 0.2518, 0, 0]], "relaxed_in": "r²SCAN", "starting_structure": "a calculated one from the Alexandria database"}, "values": {"mean_charges_e": {"Sr": 1.65, "Sc": 2.09, "Sn": 2.59, "O": -1.33}, "mean_basin_volumes_Å3": {"Sr": 17.1, "Sc": 7.8, "Sn": 9.2, "O": 14.2}}, "ground_state": {"method": "r²SCAN", "program": "our DFT code", "energy_above_hull_meV_per_atom": 78, "magnetic_order": "ferromagnetic"}, "notes_on_the_results": {"notes": ["The remaining notes are on the crystal's structure and ground state.", "The crystal's carriers and moments are those of holes in its anions' p bands. A functional without exact exchange spreads such holes too far, and so can a hybrid on the same symmetric structure. A real crystal would probably trap them, on single anions or in bonds between two, and not be a magnetic metal."]}, "run_times": {"this_property": ["Our DFT code, r²SCAN single point with Bader charges (10 atoms, 9×9×9 k-mesh, spin-polarised): 15 s on 4 vCPUs (AMD EPYC)."]}}